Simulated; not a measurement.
{"formula": "CoGa2", "space_group": "P4/mmm", "property": "Raman spectrum", "method": {"name": "harmonic modes at Γ, from force constants by displacements in r²SCAN", "program": "The DFT code, with our own scripts for the modes and their symmetries", "known_error": "In our tests on 8 metals, half of 23 measured Raman lines were met within 2.1%, but three were 13 to 15% off."}, "notes": ["Scattering by magnons is left out.", "The k-points can move a metal's low modes far: in our tests a denser mesh raised one by half in one metal, and made a large imaginary one real in another."], "caution": "The crystal's structure or ground state is in some doubt; see the notes after the results.", "values": {"lines_allowed_by_symmetry": 0, "strongest_line_cm-1": null, "strongest_line_percent_of_area": null, "strongest_line_efficiency_1e-9_per_cm_per_sr": 0, "total_efficiency_1e-9_per_cm_per_sr": 0, "lines": [], "optical_modes_by_where_symmetry_allows_them": {"infrared": "A2u + 2Eu", "neither Raman nor infrared": "B2u"}}, "structure": {"cell": {"a": 4.085, "c": 2.626}, "sites": [["Co", "1a", 0, 0, 0], ["Ga", "2e", 0, 0.5, 0.5]], "relaxed_in": "r²SCAN", "starting_structure": "a calculated one, made by putting other elements into a structure from the Materials Project or the Crystallography Open Database and relaxing it with the learned potential PET-OMat"}, "ground_state": {"method": "r²SCAN", "program": "dft", "energy_above_hull_meV_per_atom": 0, "magnetic_order": "ferromagnetic", "kind_of_order_is_decided_in_this_method": false}, "notes_on_the_results": {"notes": ["The run for the vibrations, on its own k-mesh and smearing, lost the crystal's weak moments. The largest, on Co, went from 0.070 to 0.001 μB. So these frequencies aren't those of the crystal's own magnetic state, which may have others.", "There is no first-order Raman line. Weaker scattering by pairs of phonons isn't calculated.", "A separate calculation of its harmonic spectrum, by frozen waves, found no imaginary mode at its own wavevectors.", "The remaining notes are on the crystal's structure and ground state.", "The magnetic order is undecided, since the lowest states are too close to rank with confidence. DFT often gives a metal weak moments that the real one lacks, so this one's may not be real."]}, "run_times": {"this_property": ["r²SCAN finite-difference Γ-point phonons with their ground state (3 atoms, 4,352 k-points, spin-polarised): 6.4 min on 16 vCPUs (Intel Xeon)."]}}